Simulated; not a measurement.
{"formula": "Ag2CdO4", "space_group": "I4_1/a", "property": "point defect", "of": {"defect": "interstitial O"}, "method": {"name": "DD-RSH-CAM supercell at one k-point, with the atoms held where r²SCAN left them after a search in PBEsol, and corrected for its size", "program": "VASP 6.6.1, with our DFT code for the band gap and the permittivities, and pydefect 0.10.1 for the correction", "known_error": "This sort of defect wasn't checked systematically, but donors' levels deeper than 0.1 eV were 0.4 eV from measured ones on average, and anion vacancies' 0.2 eV."}, "notes": ["Charges from +2 to −2 were calculated, in a supercell of 70 atoms whose images lie 10.0 Å apart. There, at one mean-value k-point, away from Γ, VASP relaxed 18 defect structures with PBEsol, and then, with r²SCAN, the best at each charge that the defect held. A relaxation stops, often at its first step in the second functional, once it is predicted to gain under 4 meV more in the first or 8 meV in the second, and that gain is counted. One that runs out of steps may have up to 50 meV left. The size correction (after Kumagai and Oba) uses a static permittivity of 11.9 to 16.8 by axis.", "Each charge's spin was chosen at a k-point that splits degenerate levels, and in PBEsol unless another came close there, so a higher one may be the true one. Only its likeliest places were calculated, so a lower one may have been missed. Only the nearest neighbours are listed, so longer bonds may be left out.", "In our tests on nine oxides of Zn, Cd or main-group metals, DD-RSH-CAM's gap was always wider than the measured one, by 0.7 eV on average. So this gap may be too wide, and levels may lie nearer one edge or both than is given.", "The remaining notes are on the crystal's structure and ground state.", "The gap of an oxide of Zn, Cd, In or tetravalent Sn in r²SCAN is often half the real one."], "caution": "Some of these results are doubtful; see the notes after them.", "structure": {"origin_choice": 2, "cell": {"a": 5.874, "c": 10.033}, "sites": [["Ag", "8c", 0, 0, 0], ["Cd", "4b", 0, 0.25, 0.625], ["O", "16f", 0.1541, 0.0503, 0.8245]], "relaxed_in": "r²SCAN", "starting_structure": "a guess, made by putting other elements into another crystal's structure, and relaxing or resizing it with learned potentials"}, "values": {"host_band_gap_eV": 2.57, "stable_charges": [1, 0], "transition_levels": [{"charges": "+1/0", "above_valence_band_eV": 1.28, "below_conduction_band_eV": 1.29}]}, "ground_state": {"method": "r²SCAN", "program": "our DFT code", "energy_above_hull_meV_per_atom": 0, "magnetic_order": "none"}, "notes_on_the_results": {"notes": ["VASP then ran DD-RSH-CAM on two of the defect's structures and on the perfect cell, with the atoms held. Those are the states that were stable in r²SCAN or might become so, and the hybrid hasn't tested any other charge. The valence-band top is the perfect cell's highest level, moved by r²SCAN's step from its k-point to the true top, and the gap of 2.6 eV is DD-RSH-CAM's by our DFT code. DD-RSH-CAM's share of exact exchange falls from 100% at short range to 11% at long range, which is the inverse of the crystal's electronic permittivity, and is half way between at 0.3 Å.", "As the Fermi level rises through the gap, the defect's charge goes from +1 to 0. (+1/0) lies 1.28 eV above the valence-band top and 1.29 eV below the conduction-band bottom. No negative state was found to be stable in the gap.", "Counting from the valence-band top, the study from r²SCAN's energies, in HSE06's gap of 2.2 eV, has (+1/0) at 0.89 eV. That puts (+1/0) 1.26 eV below HSE06's conduction-band bottom.", "At a charge of 0, it has 1 O at 1.37 Å. At a charge of +1, with one unpaired electron and 72% of the atoms' spin on two O, it has 1 O at 1.33 Å.", "At a charge of +1, DD-RSH-CAM leaves a force of 2.3 eV/Å, net of any in the perfect cell, on an atom, so that state might gain up to some tenths of an eV by relaxing."]}, "run_times": {"this_property": ["Our DFT code, r²SCAN DFPT permittivity and Born charges with their ground state (14 atoms, 128 k-points, further k-points of its own for the field's response): 15 s on 16 vCPUs (AMD EPYC).", "Our DFT code, RPA@r²SCAN dielectric matrix at one q-point with its ground state (14 atoms, 4 k-points, 722 empty bands, 150 eV screening cutoff): 14 s on 16 vCPUs (AMD EPYC).", "Our DFT code, DD-RSH-CAM single point (14 atoms, 5×5×5 k-mesh): 71 s on 16 vCPUs (AMD EPYC).", "Our DFT code, DD-RSH-CAM's screened stand-in single point with band energies (14 atoms, 5×5×5 k-mesh, bands at 2 k-points): 2.1 min on 16 vCPUs (AMD EPYC).", "Our DFT code, r²SCAN single point (14 atoms, 4×4×4 k-mesh): 5 s on 4 vCPUs (AMD EPYC).", "Our DFT code, HSE06 single point with band energies (14 atoms, 5×5×5 k-mesh, bands at 2 k-points): 81 s on 16 vCPUs (AMD EPYC).", "Our DFT code, r²SCAN single point with band energies (14 atoms, 5×5×5 k-mesh, bands at 4 k-points): 9 s on 4 vCPUs (AMD EPYC).", "Our DFT code, r²SCAN DFPT Γ-point phonons, permittivity and Born charges with their ground state (14 atoms, 128 k-points, further k-points of its own for the field's response): 59 s on 16 vCPUs (AMD EPYC).", "pydefect, finite-size charge corrections, 17 runs: 2 to 3 s each on 4 vCPUs, summing to 38 s.", "Its runs, timed or not, include those on the perfect crystal, and the semilocal search for the defect's structures."]}}